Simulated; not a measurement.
{"formula": "SrMg4Pd", "space_group": "Pmma", "property": "surface energy and work function", "of": {"face": "(1 0 0)", "terminations": ["Mg, with Mg at 0.59 Å and SrMgPd at 2.21 Å beneath it as cut", "Mg, with SrMgPd at 1.61 Å beneath it as cut"]}, "method": {"name": "r²SCAN on a slab", "program": "dft", "known_error": "In our r²SCAN tests, work functions were 0.2 eV too low on average and up to 0.7 (37 faces of 16 crystals), and five elements' mean surface energies within 21% of measurement; compounds' are untested."}, "notes": ["The surface stress is rough: in our test on one face of a metal, it went from 0.8 to 1.9 N/m with the mesh and the thickness.", "The cut breaks 20.6 Mg–Mg (3.10 to 3.53 Å), 14.7 Sr–Mg (3.66 to 3.89 Å) and 2.9 Mg–Pd (2.66 Å) bonds per nm², for the two new faces together.", "The slab's two sides differ, so its energy and stress are their means, and any pair of numbers is in the order of the terminations.", "The slab is bare and stoichiometric. A learned potential (PET-OMat) chose its cut and starting positions, from which r²SCAN relaxed it, with its middle held. A reconstruction may have been missed, and no other thickness was tried."], "structure": {"cell": {"a": 8.824, "b": 4.324, "c": 7.85}, "sites": [["Sr", "2e", 0.25, 0, 0.4075], ["Mg", "2a", 0, 0, 0], ["Mg", "2f", 0.25, 0.5, 0.0388], ["Mg", "4j", 0.0674, 0.5, 0.7117], ["Pd", "2e", 0.25, 0, 0.8104]], "relaxed_in": "r²SCAN", "starting_structure": "a calculated one from the Open Quantum Materials Database", "slab": {"atoms": 24, "thickness_A": 17.6, "surface_cell": {"a": 4.32, "b": 7.85, "gamma": 90.0}}}, "values": {"mean_surface_energy_J_per_m2": 0.81, "work_function_eV": [3.32, 3.25], "mean_tensile_surface_stress_averaged_over_directions_N_per_m": 0.3, "outer_atoms_move_out_from_slab_middle_A": [{"Mg": -0.11}, {"Mg": -0.12}]}, "ground_state": {"method": "r²SCAN", "program": "dft", "energy_above_hull_meV_per_atom": 3, "magnetic_order": "none"}, "notes_on_the_results": {"notes": ["Another cut of this face gives 0.81 J/m²."]}, "run_times": {"this_property": ["The learned potential PET-OMat, first guess at the structure, which DFT may not use (12 atoms): 12 s on 4 vCPUs (AMD EPYC).", "The learned potential PET-OMat, screening and relaxations of candidate slabs, 3 runs (at most 112 atoms): from 39 s (1 face) to 4.2 min (13 faces) on 16 vCPUs (AMD EPYC), summing to 5.7 min.", "r²SCAN relaxation in a fixed cell, 5 runs (cell with vacuum): from 28 s (24 atoms, 45 k-points, 4 steps) to 68 s (48 atoms, 18 k-points, 4 steps) on 16 vCPUs, summing to 3.9 min.", "r²SCAN single point, 10 runs: from 12 s (12 atoms, 728 k-points) to 2.6 min (48 atoms, 52 k-points, cell with vacuum) on 16 vCPUs, summing to 10 min.", "Together these used 5.2 vCPU-hours.", "These runs were for 5 cuts of its faces together."]}}